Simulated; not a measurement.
{"formula": "NbFe4B2", "space_group": "Cmmm", "property": "magnetic moments under pressure", "method": {"name": "r²SCAN, from cells of slightly less and more volume with the shape and atoms relaxed, at 0 K", "program": "dft", "known_error": "In our tests of r²SCAN on three strongly magnetic metals, the net moment's fall with pressure was within 12% of the measured one in two of them, but three times too small in YFe₂, and in 29 crystals whose d ln m/d ln V was 1 or more, another meta-GGA found no magnetic order in half, and typically differed by a factor of two in the rest."}, "notes": ["The remaining notes are on the crystal's structure and ground state.", "r²SCAN puts the magnetic metals Cr, Fe and Co too low in energy beside many of their compounds, so one that has been made can seem unstable, most of all where that element is among its competing phases.", "r²SCAN can give a metal moments that are too large, or that the real one lacks, and can choose the wrong order."], "values": {"log_moment_slope_with_log_volume": 0.91, "hydrostatic_bulk_modulus_GPa": 218}, "structure": {"cell": {"a": 3.539, "b": 13.269, "c": 3.15}, "sites": [["Nb", "2a", 0, 0, 0], ["Fe", "4i", 0, 0.3255, 0], ["Fe", "4j", 0, 0.172, 0.5], ["B", "4j", 0, 0.435, 0.5]], "relaxed_in": "r²SCAN", "starting_structure": "a calculated one from the Alexandria database"}, "ground_state": {"method": "r²SCAN", "program": "dft", "energy_above_hull_meV_per_atom": 74, "magnetic_order": "ferromagnetic"}, "notes_on_the_results": {"notes": ["With 2% less and more volume (steps of 0.02 in ln V), and the shape and atoms relaxed, in the same magnetic order, the pressure changes by +4.57 and −4.14 GPa, which is a bulk modulus of 218 GPa. Each 1% of volume changes a by 0.23%, b by 0.36% and c by 0.40%.", "The integral of the spin density's size, which is 1.57 μB per atom, changes by −1.81% when squeezed and by +1.83% when stretched, so d ln m/d ln V is 0.91. The net moment changes by −0.117 and +0.121 μB per formula unit."]}, "run_times": {"this_property": ["r²SCAN relaxation in a fixed cell, 8 runs (7 atoms, 1,200 k-points, spin-polarised): from 15 s (3 steps) to 31 s (4 steps) on 16 vCPUs (Intel Xeon), summing to 3.2 min."]}}